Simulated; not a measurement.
{"formula": "C12H32Se2Si4", "space_group": "P-1", "property": "electric field gradients and quadrupole couplings", "method": {"name": "r²SCAN+rVV10", "program": "dft", "known_error": "In our tests on 74 crystals, 83 quadrupole couplings of various elements lay typically 10% from the measured ones, and within 25% four times in five, though small ones can be far off."}, "notes": ["The gradients are for atoms at rest. Vzz is the tensor's principal value of largest size. A coupling is the size of eQVzz/h, for the isotope's tabulated quadrupole moment Q (Stone, IAEA, INDC(NDS)-0833, 2021). A site's number counts its element's sites in the structure's order.", "Our tests had no ²H. Where water or a CH₃, NH₃ or NH₄ group turns, a measured coupling is an average, and can be far smaller.", "The remaining notes are on the crystal's structure and ground state.", "In a crystal of molecules, the gap in r²SCAN+rVV10 was typically 35 to 45% narrower than by G₀W₀ in our tests."], "structure": {"cell": {"a": 6.082, "b": 7.926, "c": 11.332, "alpha": 103.24, "beta": 95.37, "gamma": 106.63}, "sites": [["Si", "2i", 0.1194, 0.3813, 0.2169], ["Si", "2i", 0.1561, 0.1433, 0.3005], ["C", "2i", 0.0097, 0.539, 0.3294], ["C", "2i", 0.099, 0.7155, 0.931], ["C", "2i", 0.1219, 0.9686, 0.6487], ["C", "2i", 0.2303, 0.9642, 0.1844], ["C", "2i", 0.397, 0.2373, 0.4378], ["C", "2i", 0.4056, 0.5167, 0.1853], ["H", "2i", 0.0135, 0.3519, 0.7096], ["H", "2i", 0.1089, 0.0851, 0.6157], ["H", "2i", 0.1583, 0.5331, 0.6504], ["H", "2i", 0.1324, 0.5999, 0.416], ["H", "2i", 0.1586, 0.8724, 0.5733], ["H", "2i", 0.1735, 0.6126, 0.9505], ["H", "2i", 0.2384, 0.8349, 0.9256], ["H", "2i", 0.2713, 0.018, 0.7233], ["H", "2i", 0.3115, 0.883, 0.2289], ["H", "2i", 0.3492, 0.0288, 0.1292], ["H", "2i", 0.3598, 0.3394, 0.5089], ["H", "2i", 0.3814, 0.6149, 0.1355], ["H", "2i", 0.4192, 0.1294, 0.4783], ["H", "2i", 0.4376, 0.697, 0.5879], ["H", "2i", 0.4902, 0.4303, 0.1297], ["H", "2i", 0.4731, 0.406, 0.7292], ["Se", "2i", 0.0498, 0.2002, 0.9311]], "relaxed_in": "r²SCAN+rVV10", "starting_structure": "a measured one from the Crystallography Open Database"}, "values": {"sites": {"Si1": {"Vzz_1e21_V_per_m2": 0.94, "asymmetry": 0.41}, "Si2": {"Vzz_1e21_V_per_m2": 1.07, "asymmetry": 0.75}, "C1": {"Vzz_1e21_V_per_m2": -0.94, "asymmetry": 0.29}, "C2": {"Vzz_1e21_V_per_m2": 2.85, "asymmetry": 0.43}, "C3": {"Vzz_1e21_V_per_m2": -0.98, "asymmetry": 0.07}, "C4": {"Vzz_1e21_V_per_m2": 2.73, "asymmetry": 0.53}, "C5": {"Vzz_1e21_V_per_m2": -1.05, "asymmetry": 0.06}, "C6": {"Vzz_1e21_V_per_m2": -0.93, "asymmetry": 0.01}, "H1": {"Vzz_1e21_V_per_m2": 2.81, "asymmetry": 0.03, "Vzz_axis": "towards a neighbouring C", "isotope": "2H", "quadrupole_coupling_size_MHz": 0.194, "highest_NQR_line_MHz": 0.147}, "H2": {"Vzz_1e21_V_per_m2": 2.85, "asymmetry": 0.03, "Vzz_axis": "towards a neighbouring C", "isotope": "2H", "quadrupole_coupling_size_MHz": 0.197, "highest_NQR_line_MHz": 0.149}, "H3": {"Vzz_1e21_V_per_m2": 2.92, "asymmetry": 0.03, "Vzz_axis": "towards a neighbouring C", "isotope": "2H", "quadrupole_coupling_size_MHz": 0.202, "highest_NQR_line_MHz": 0.153}, "H4": {"Vzz_1e21_V_per_m2": 2.88, "asymmetry": 0.03, "Vzz_axis": "towards a neighbouring C", "isotope": "2H", "quadrupole_coupling_size_MHz": 0.199, "highest_NQR_line_MHz": 0.15}, "H5": {"Vzz_1e21_V_per_m2": 2.87, "asymmetry": 0.03, "Vzz_axis": "towards a neighbouring C", "isotope": "2H", "quadrupole_coupling_size_MHz": 0.198, "highest_NQR_line_MHz": 0.15}, "H6": {"Vzz_1e21_V_per_m2": 2.78, "asymmetry": 0.05, "Vzz_axis": "towards a neighbouring C", "isotope": "2H", "quadrupole_coupling_size_MHz": 0.192, "highest_NQR_line_MHz": 0.146}, "H7": {"Vzz_1e21_V_per_m2": 2.82, "asymmetry": 0.04, "Vzz_axis": "towards a neighbouring C", "isotope": "2H", "quadrupole_coupling_size_MHz": 0.195, "highest_NQR_line_MHz": 0.148}, "H8": {"Vzz_1e21_V_per_m2": 2.86, "asymmetry": 0.03, "Vzz_axis": "towards a neighbouring C", "isotope": "2H", "quadrupole_coupling_size_MHz": 0.198, "highest_NQR_line_MHz": 0.149}, "H9": {"Vzz_1e21_V_per_m2": 2.81, "asymmetry": 0.04, "Vzz_axis": "towards a neighbouring C", "isotope": "2H", "quadrupole_coupling_size_MHz": 0.194, "highest_NQR_line_MHz": 0.147}, "H10": {"Vzz_1e21_V_per_m2": 2.82, "asymmetry": 0.04, "Vzz_axis": "towards a neighbouring C", "isotope": "2H", "quadrupole_coupling_size_MHz": 0.195, "highest_NQR_line_MHz": 0.148}, "H11": {"Vzz_1e21_V_per_m2": 2.87, "asymmetry": 0.03, "Vzz_axis": "towards a neighbouring C", "isotope": "2H", "quadrupole_coupling_size_MHz": 0.198, "highest_NQR_line_MHz": 0.15}, "H12": {"Vzz_1e21_V_per_m2": 2.85, "asymmetry": 0.04, "Vzz_axis": "towards a neighbouring C", "isotope": "2H", "quadrupole_coupling_size_MHz": 0.197, "highest_NQR_line_MHz": 0.149}, "H13": {"Vzz_1e21_V_per_m2": 2.85, "asymmetry": 0.03, "Vzz_axis": "towards a neighbouring C", "isotope": "2H", "quadrupole_coupling_size_MHz": 0.197, "highest_NQR_line_MHz": 0.149}, "H14": {"Vzz_1e21_V_per_m2": 2.91, "asymmetry": 0.03, "Vzz_axis": "towards a neighbouring C", "isotope": "2H", "quadrupole_coupling_size_MHz": 0.201, "highest_NQR_line_MHz": 0.152}, "H15": {"Vzz_1e21_V_per_m2": 2.87, "asymmetry": 0.03, "Vzz_axis": "towards a neighbouring C", "isotope": "2H", "quadrupole_coupling_size_MHz": 0.198, "highest_NQR_line_MHz": 0.15}, "H16": {"Vzz_1e21_V_per_m2": 2.87, "asymmetry": 0.03, "Vzz_axis": "towards a neighbouring C", "isotope": "2H", "quadrupole_coupling_size_MHz": 0.199, "highest_NQR_line_MHz": 0.15}, "Se": {"Vzz_1e21_V_per_m2": -61.4, "asymmetry": 0.52}}}, "ground_state": {"method": "r²SCAN+rVV10", "program": "dft", "energy_above_hull_meV_per_atom": 115, "magnetic_order": "none"}, "run_times": {"this_property": ["r²SCAN+rVV10 single point with electric field gradients (50 atoms, 90 k-points): 20 s on 16 vCPUs (AMD EPYC)."]}}